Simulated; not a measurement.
{"reaction": "PtCl → Pt + Cl", "what": "Loss of Cl from platinum monochloride as a radical, in the gas", "about": "Each species is calculated as one uncharged molecule in vacuum, in its lowest form found, whatever its form in a real solid, liquid or vapour. Molecules are chosen to fill series, and some have never been made.", "series": ["Loss of Cl from MCl as a radical, in the gas", "Loss of X from PtX as a radical, in the gas", "Loss of Cl from PtClₙ as a radical, in the gas"], "method": {"program": "The DFT code, in Gaussian basis sets, with all electrons and scalar relativity (X2C).", "structures": "Shapes, conformers and spins were searched with the learned potential OrbMol-v2. The lowest few of each spin were then relaxed in PBE0-D3(BJ), which also gave the harmonic vibrations. That used x2c-TZVPPall on C and H, and the energies' basis on other atoms.", "energies": "Single points on those structures, each with a search for lower electronic states, in x2c-TZVPPall (quadruple zeta from K on) with added diffuse functions, and with no counterpoise correction. Open shells are unrestricted, and so is a singlet where that lowers it. Each species has the spin that is lowest in ωB97M-V, which is the main method. ωB97M(2) is a double hybrid. Its second-order term can fail badly for a partly filled d shell, above all in the first row.", "CCSD(T)": "On restricted Hartree–Fock orbitals, in x2c-TZVPPall, plus MP2's change on going to x2c-QZVPPall with added diffuse functions. Hf to Hg instead have cc-pwCVTZ-PP and cc-pwCVQZ-PP, with core potentials. The valence is correlated, with any shells just under it, and the rest is frozen. It isn't extrapolated to a complete basis. Where CCSD(T)'s reference wasn't Hartree–Fock's lowest determinant, both runs of MP2 kept that reference, by maximum overlap. ", "thermal_terms": "An ideal gas at 1 bar, of rigid rotors with PBE0-D3(BJ)'s unscaled harmonic vibrations. The entropy of modes under about 100 cm⁻¹ is damped by Grimme's formula. Only one conformer counts, so entropies and free energies of floppy molecules are rough. All the methods share these terms, and the spin–orbit shift.", "charges_and_bond_orders": "Intrinsic charges and spin populations come from the DFT code's own form of intrinsic atomic orbitals, and bond orders are Wiberg–Mayer indices in similar orbitals.", "spin_orbit_coupling": "Only degenerate radicals' first-order lowering is counted, from their PBE0 orbitals, or for a free atom from the DFT code's built-in PBE atom."}, "check_against_measurements": "This reaction counts as unchecked, as the check had too few cases like it. On 30 measured transition metals' bond enthalpies (nearly all to F, Cl or methyl, and none of them to Zr or Hf), ωB97M-V is off by a mean of 18 kJ/mol (4.8%), and passes the marks that were set beforehand.", "check_of_the_search": "Of 139 random reactions that were searched again, with 2.5 times the effort and other random starts, 0 of 263 species and 2 of 32 saddles came out over 4 kJ/mol lower. The largest fall in a barrier was 41 kJ/mol (13%). The reaction enthalpies moved by a mean of 0.1 kJ/mol (0.04%). That leaves out 1 whose repeat hadn't ended.", "doubts": ["PtCl has a degenerate ground state, whose spin–orbit lowering (about 22 kJ/mol to first order) is treated only roughly, and may be missed in part or wholly. Every method shares that error.", "Pt has a degenerate ground state, whose spin–orbit lowering (about 50 kJ/mol to first order) is treated only roughly, and may be missed in part or wholly. Every method shares that error.", "Some of these results are doubtful; see the notes after them."], "products_less_reactants": {"enthalpy_at_298_K_kJ_per_mol": {"ωB97M-V": 295.8, "PBE0-D3(BJ)": 294.2, "r²SCAN-D4": 317.5, "ωB97M(2)": 293.0, "CCSD(T)": 289.4}, "agreement": "The 5 values agree on its sign. They span 28 kJ/mol, or 9% of ωB97M-V's.", "its_parts_kJ_per_mol": {"ωB97M-V electronic energy": 326.6, "spin–orbit shift": -31.5, "PBE0-D3(BJ) zero-point energy": -2.4, "heating to 298 K": 3.0}, "PBE0-D3(BJ)_entropy_at_298_K_J_per_mol_K": 99, "ωB97M-V_Gibbs_energy_at_1_bar_kJ_per_mol": {"298 K": 266, "500 K": 246, "700 K": 225}, "D3(BJ)_dispersion's_part_of_PBE0's_value_kJ_per_mol": 3.3}, "the_broken_bond_in_PBE0-D3(BJ)": {"ligand": "Cl", "distances_Å": {"Pt–Cl": 2.141}, "bond_order": 1.13, "relaxed_force_constant_N_per_m": 281, "ligand's_intrinsic_charge_e": -0.27, "ligand's_Bader_charge_e": -0.3, "electronic_energy_to_part_the_unrelaxed_fragments_kJ_per_mol": 324, "their_relaxation_afterwards_kJ_per_mol": {"the rest": 0, "the ligand": 0}}, "ceilings_on_the_rate": {"method": "A rough ceiling, as no path was searched: the equilibrium constant, times the rate at which the two products would rejoin if every collision of hard spheres 5 Å across did so, and at most kT/h. A barrier to rejoining, a change of spin or the need to line up makes the real rate lower, perhaps by powers of ten. It's the forward rate alone, in the high-pressure limit, so a small molecule at a reactor's pressure can be far slower, and a surface far faster. The rates aren't checked against measurements, and an error of 10 kJ/mol changes one 8-fold at 300 °C. The methods share their entropies, whose error can be tenfold too, and isn't in the spread.", "200 °C": {"log10_of_the_rate_per_s": {"ωB97M-V": -17.6, "PBE0-D3(BJ)": -17.4, "r²SCAN-D4": -20.0, "ωB97M(2)": -17.3, "CCSD(T)": -16.9}, "spread_across_methods_in_powers_of_ten": 3.1, "in_ωB97M-V": {"set_by": "the products' parting", "ΔH_kJ_per_mol": 297, "log10_of_the_prefactor_of_exp(−ΔH/RT)_per_s": 15.2}}, "300 °C": {"log10_of_the_rate_per_s": {"ωB97M-V": -11.9, "PBE0-D3(BJ)": -11.8, "r²SCAN-D4": -13.9, "ωB97M(2)": -11.6, "CCSD(T)": -11.3}, "spread_across_methods_in_powers_of_ten": 2.6, "in_ωB97M-V": {"set_by": "the products' parting", "ΔH_kJ_per_mol": 298, "log10_of_the_prefactor_of_exp(−ΔH/RT)_per_s": 15.2}}, "400 °C": {"log10_of_the_rate_per_s": {"ωB97M-V": -7.9, "PBE0-D3(BJ)": -7.8, "r²SCAN-D4": -9.6, "ωB97M(2)": -7.7, "CCSD(T)": -7.4}, "spread_across_methods_in_powers_of_ten": 2.2, "in_ωB97M-V": {"set_by": "the products' parting", "ΔH_kJ_per_mol": 298, "log10_of_the_prefactor_of_exp(−ΔH/RT)_per_s": 15.2}}}, "species": [{"species": "PtCl", "name": "platinum monochloride", "formula": "ClPt", "spin": "doublet", "⟨S²⟩_in_ωB97M-V": 0.752, "spins_tried": ["doublet", "quartet"], "starts_relaxed": {"by the learned potential": 14, "by DFT, until clearly higher": 2}, "in_PBE0-D3(BJ)": {"bonds_to_the_centre": [{"ligand": "Cl", "count": 1, "distances_Å": {"Pt–Cl": 2.141}, "bond_order": 1.13, "relaxed_force_constant_N_per_m": 281, "ligand's_intrinsic_charge_e": -0.27}], "centre's_charge_e": {"intrinsic": 0.27, "Bader": 0.3}, "centre's_intrinsic_spin_population": 0.8, "dipole_moment_D": 2.84, "highest_filled_level_eV": -7.27, "orbital_gap_eV": 2.87, "zero_point_energy_kJ_per_mol": 2.4, "entropy_at_298_K_J_per_mol_K": 257, "strongest_harmonic_infrared_bands_[cm⁻¹,km/mol]": [[398, 23]], "atoms_Å": "Pt 0.000 0.000 0.000; Cl -1.663 0.651 1.181"}}, {"species": "Pt", "name": "platinum atom", "formula": "Pt", "spin": "triplet", "⟨S²⟩_in_ωB97M-V": 2.002, "spins_tried": ["singlet", "triplet"], "electronic_energies_of_other_low_spins_over_this_one_kJ_per_mol": {"broken-symmetry singlet (a mixture of spins, with ⟨S²⟩ = 0.64 in ωB97M-V)": {"ωB97M-V": 9.6, "PBE0-D3(BJ)": 20.0, "r²SCAN-D4": 14.2, "ωB97M(2)": 17.5}}, "in_PBE0-D3(BJ)": {"centre's_intrinsic_spin_population": 2.0, "dipole_moment_D": 0.0, "highest_filled_level_eV": -6.65, "orbital_gap_eV": 2.85, "zero_point_energy_kJ_per_mol": 0.0, "entropy_at_298_K_J_per_mol_K": 191, "atoms_Å": "Pt 0.000 0.000 0.000"}}, {"species": "Cl", "name": "chlorine atom", "formula": "Cl", "smiles": "[Cl]", "spin": "doublet", "⟨S²⟩_in_ωB97M-V": 0.752}], "notes_on_the_results": {"doubts": ["In ωB97M-V the broken-symmetry singlet (a mixture of spins, with ⟨S²⟩ = 0.64 in ωB97M-V) of Pt is only 10 kJ/mol higher, which is too little to be sure of its spin.", "The DFT code warned of PtCl in ωB97M-V (unstable start), so that method's value is less sure.", "The DFT code warned of PtCl in ωB97M(2) (unstable start), so that method's value is less sure.", "The DFT code warned of PtCl in r²SCAN-D4 (unstable start), so that method's value is less sure.", "The DFT code warned of PtCl in CCSD(T) (reference not lowest), so that method's value is less sure."]}, "run_times": ["search over shapes, conformers and spins, with the learned potential OrbMol-v2 (2 atoms): 14 s on 4 vCPUs (AMD EPYC).", "PBE0-D3(BJ) relaxations and vibrations, in the DFT code, 3 runs (1 to 2 atoms): 5 to 201 s each on 4 vCPUs (AMD EPYC, Intel Xeon).", "single points in four functionals, with PBE0's charges and bond orders, in the DFT code, 4 runs (1 to 2 atoms): 7 to 185 s each on 4 vCPUs (AMD EPYC, Intel Xeon).", "PBE0 single points without and with spin–orbit coupling, in the DFT code, 3 runs (1 to 2 atoms): 3 to 24 s each on 4 vCPUs (AMD EPYC).", "CCSD(T) in a triple-zeta basis, and MP2 in a quadruple-zeta one, in the DFT code, 2 runs (2 atoms): 40 to 55 s each on 8 vCPUs (AMD EPYC, Intel Xeon).", "CCSD(T) in a triple-zeta basis, and MP2 in a quadruple-zeta one, in the DFT code, 2 runs (1 atoms): 4 to 24 s each on 4 vCPUs (AMD EPYC).", "PBE0-D3(BJ) single points of the two unrelaxed fragments, in the DFT code (1 atoms): 18 s on 4 vCPUs (AMD EPYC)."]}